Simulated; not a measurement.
{"formula": "Hf2Rh5AlB2", "space_group": "P4/mbm", "property": "optical response and colour of a metal", "method": {"name": "r²SCAN", "program": "dft", "known_error": "In our tests on 21 metals, its reflectance near 633 nm missed the measured one by 4 percentage points in the median, but by 19 to 28 in copper, TiN and AuAl₂, and in an earlier test by 38 in VN."}, "notes": ["The spectrum is that of independent particles, without local fields or spin–orbit coupling. The free electrons' damping isn't calculated, but taken as 0.1 eV. The transitions between bands are smeared by 0.1 eV, and their lifetimes, which would smooth peaks and dips, are left out.", "A reflectance is a flat surface's at normal incidence, and the colour is that of its mirror reflection in daylight. They and ε are means over polarisations. The film is free-standing and has that mean ε, and the sunlight is AM1.5G. The sphere is far smaller than the wavelength, and a value for a range is a mean over photon energy.", "The lowest plasmon is taken as the first energy at which ε₁ rises through zero with an ε₂ under 2, or under 5 if that zero is sharp. The strongest peak of energy loss can lie far higher. Over 8 eV ε₁ often grazes zero, so the plasmon can be many eV wide, and another zero could have counted. Its energy hasn't been tested against measurement."], "structure": {"cell": {"a": 9.128, "c": 3.19}, "sites": [["Hf", "4g", 0.176, 0.676, 0], ["Rh", "2c", 0, 0.5, 0.5], ["Rh", "8j", 0.0706, 0.2167, 0.5], ["Al", "2a", 0, 0, 0], ["B", "4g", 0.377, 0.877, 0]], "relaxed_in": "r²SCAN", "starting_structure": "a guess, made by putting other elements into a known structure and scaling its cell"}, "values": {"unscreened_plasma_energy_of_free_electrons_eV": 4.04, "least_unscreened_plasma_energy_over_polarisations_eV": 1.96, "polarisation_of_plasmon_and_onset": "along c", "lowest_plasmon_eV": 14.82, "interband_onset_eV": null, "reflectance_percent": {"450 nm": 44, "550 nm": 49, "633 nm": 51, "650 nm": 52}, "permittivity_at_633_nm": {"ε1": 5.0, "ε2": 19}, "interband_ε2": {"0.5 eV": 25, "0.75 eV": 25, "1 eV": 22, "1.25 eV": 19, "1.5 eV": 21, "2 eV": 18, "3 eV": 14, "5 eV": 12}, "colour_CIELAB": {"L*": 75, "a*": 0, "b*": 5, "C*": 5}, "sunlight_absorbed_by_an_opaque_piece_percent": 47, "daylight_through_a_10_nm_film_percent": 26, "width_of_hyperbolic_range_eV": 0.0, "absorption_of_a_small_sphere_in_water_um2_per_um3": {"400 to 700 nm": 14, "700 to 1350 nm": 4.5}, "mean_interband_ε2_from_800_to_2500_nm": 22}, "ground_state": {"method": "r²SCAN", "program": "dft", "energy_above_hull_meV_per_atom": 51, "magnetic_order": "none"}, "notes_on_the_results": {"notes": ["The free electrons' plasma energy is 4.04 eV (2.0 across c and 6.4 along c). The plasmon is given for light polarised along c, where the crystal conducts best. That polarisation's ε₁ first rises through zero at 2.65 eV, but with an ε₂ of 10 that is too damped to count as a plasmon. The lowest zero that is sharp, or has little loss, is the plasmon at 14.82 eV.", "For light polarised along c, the ε₂ of the transitions between bands is already over 1 at 0.3 eV, the lowest energy that is looked at, so no onset is given. A clear window, in which it stays under 1 just above the plasmon, is looked for only where the plasmon lies under 5 eV.", "At 633 nm, by axis, ε is 9.8 + 21i across c and −4.6 + 15i along c. Depending on the polarisation, it reflects 49% across c and 56% along c, a contrast of 6 points by the unrounded values.", "The absorption of a small sphere of it in water has no strong, clear peak between 0.5 and 5 eV, but rises to 36 μm² per μm³ by 5 eV. The sphere's plasmon needs ε₁ near −3.5 and a small ε₂.", "From 0.40 eV to 2.65 eV, ε₁ is negative for one polarisation and positive for another, and that is the widest of several such stretches. But to count as hyperbolic it has to be larger in size than ε₂ in both, and no such range is 0.05 eV wide. Within that stretch it comes nearest at 1.19 eV, where ε is 17 + 19i across c and −18 + 21i along c."]}, "run_times": {"this_property": ["r²SCAN single point with independent-particle optics (20 atoms, 224 k-points, 112-point k-mesh for the optics, 305 bands, k·p interpolation between the k-points): 6.4 min on 4 vCPUs (Intel Xeon)."]}}